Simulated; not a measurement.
{"formula": "Ag5GaBr8", "space_group": "I-4m2", "property": "Bader charges", "method": {"name": "r²SCAN+rVV10, with Bader's analysis of the density", "program": "our DFT code", "known_error": "In our tests on over 100 crystals, our DFT code's and VASP's mean charges of an element differed by 0.01 e in the median, and by about 0.3 e at most, in perchlorates, where our DFT code's match a calculation with all the electrons."}, "notes": ["Sites are numbered by element in the order of the structure's list, and are given only where an element's atoms differ by 0.05 e or more.", "A Bader charge is not an oxidation state: in a salt it's usually smaller, and in an alloy it also counts how the atoms share the space.", "Our own script averages the atoms' charges, and gives any maximum of the density on a bond between two like atoms of a non-metal or metalloid to those atoms.", "The remaining notes are on the crystal's structure and ground state.", "r²SCAN+rVV10 puts Cu's and Ag's filled d levels too high, so such a compound's gap is typically 1 to 2 eV too narrow, and can close."], "values": {"mean_charges_e": {"Ag": 0.45, "Ga": 1.41, "Br": -0.46}, "charges_of_unlike_sites_e": {"Br1": -0.48, "Br2": -0.43}, "mean_basin_volumes_Å3": {"Ag": 23.2, "Ga": 12.8, "Br": 36.7}}, "structure": {"cell": {"a": 8.299, "c": 12.743}, "sites": [["Ag", "2a", 0, 0, 0], ["Ag", "8h", 0.3192, 0.8192, 0.25], ["Ga", "2c", 0, 0.5, 0.25], ["Br", "8i", 0.2585, 0, 0.6532], ["Br", "8i", 0.2864, 0, 0.0868]], "relaxed_in": "r²SCAN+rVV10", "starting_structure": "a calculated one from the Alexandria database"}, "ground_state": {"method": "r²SCAN+rVV10", "program": "our DFT code", "energy_above_hull_meV_per_atom": 78, "magnetic_order": "none"}, "notes_on_the_results": {"notes": ["The basins leave out 4% of the cell, where the density is under 0.001 electrons per bohr³."]}, "run_times": {"this_property": ["Our DFT code, r²SCAN+rVV10 single point with Bader charges (14 atoms, 5×5×5 k-mesh): 74 s on 4 vCPUs (Intel Xeon)."]}}